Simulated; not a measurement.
{"formula": "HgIn2NpCl6", "space_group": "R3", "property": "electric field gradients and quadrupole couplings", "method": {"name": "r²SCAN+U (U = 1 eV on Np)", "program": "dft", "known_error": "These runs use the DFT code's usual PAW data, as the ground state did."}, "notes": ["The gradients are for atoms at rest. Vzz is the tensor's principal value of largest size. A coupling is the size of eQVzz/h, for the isotope's tabulated quadrupole moment Q (Stone, IAEA, INDC(NDS)-0833, 2021). A site's number counts its element's sites in the structure's order.", "Spin–orbit coupling is left out, which can move the gradients at and beside Hg, In and Np. In our tests it moved some heavy elements' by next to nothing, and Bi's in Bi₂Se₃ by over half.", "We haven't compared a gradient at Hg with measurement, so the known error doesn't cover it.", "The gradients are those of the magnetic state, whose order, uneven filling of the orbitals or slight distortion can give a site a gradient or an asymmetry that the structure's symmetry forbids. Where it makes a site's atoms differ, the largest is given. An NQR line leaves out the hyperfine field of that order, which would split it.", "The remaining notes are on the crystal's structure and ground state.", "The ground state's moments on neptunium are the spins alone, without the orbital moments that spin–orbit coupling brings. The real moments on neptunium, and their order, may be quite different, or they may vanish.", "r²SCAN+U can choose the wrong magnetic order, or give one to a crystal that really has none."], "caution": "The crystal's structure or ground state is in some doubt; see the notes after the results.", "structure": {"cell": {"a": 7.493, "c": 22.812}, "sites": [["Hg", "3a", 0, 0, 0], ["In", "3a", 0, 0, 0.1519], ["In", "3a", 0, 0, 0.6884], ["Np", "3a", 0, 0, 0.507], ["Cl", "9b", 0.0797, 0.3193, 0.4418], ["Cl", "9b", 0.1061, 0.7572, 0.2407]], "relaxed_in": "r²SCAN+U (U = 1 eV on Np)", "starting_structure": "a calculated one from the Alexandria database"}, "values": {"sites": {"Hg": {"Vzz_1e21_V_per_m2": -2.63, "asymmetry": 0.0, "Vzz_axis": "along c (towards a neighbouring In)", "isotope": "201Hg", "quadrupole_coupling_size_MHz": 24.6, "highest_NQR_line_MHz": 12.3}, "In1": {"Vzz_1e21_V_per_m2": -2.82, "asymmetry": 0.0, "isotope": "115In", "quadrupole_coupling_size_MHz": 52.6, "highest_NQR_line_MHz": 8.76}, "In2": {"Vzz_1e21_V_per_m2": -2.74, "asymmetry": 0.0, "isotope": "115In", "quadrupole_coupling_size_MHz": 51.2, "highest_NQR_line_MHz": 8.53}, "Np": {"Vzz_1e21_V_per_m2": null}, "Cl1": {"Vzz_1e21_V_per_m2": 6.21, "asymmetry": 0.67, "isotope": "35Cl", "quadrupole_coupling_size_MHz": 12.3, "highest_NQR_line_MHz": 6.57}, "Cl2": {"Vzz_1e21_V_per_m2": -5.06, "asymmetry": 0.35, "isotope": "35Cl", "quadrupole_coupling_size_MHz": 10.0, "highest_NQR_line_MHz": 5.1}}}, "ground_state": {"method": "r²SCAN+U", "program": "dft", "energy_above_hull_meV_per_atom": 152, "magnetic_order": "ferromagnetic", "kind_of_order_is_decided_in_this_method": false}, "notes_on_the_results": {"notes": ["In 10²¹ V/m², Vzz comes out as +1.12 (asymmetry 0.00) at Np. That isn't given as a value, since the f shell may be partly filled, and this calculation can't be relied on for which of its orbitals are filled.", "The remaining notes are on the crystal's structure and ground state.", "The magnetic order is undecided, since the lowest states are too close to rank with confidence. The spins lie 7.5 Å or more apart and hardly couple, so they would be paramagnetic at all but the lowest temperatures.", "The gap depends on the order: in r²SCAN+U and on the same k-points, another state, with opposed spins and no net moment, has a gap that is 0.05 eV wider.", "The electrons with a U may settle in several states, and this is the lowest that a search found in this cell."]}, "run_times": {"this_property": ["r²SCAN+U single point with electric field gradients (10 atoms, 128 k-points, spin-polarised): 2.8 min on 4 vCPUs (Intel Xeon)."]}}